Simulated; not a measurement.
{"formula": "Cs2RbCrOF5", "space_group": "Fmm2", "property": "band gap", "method": {"name": "HSE06, without phonons or spin–orbit coupling", "program": "dft", "known_error": "In our tests on 44 magnetic insulators of 3d metals, HSE06 missed the measured gap, mostly an edge of absorption, by 0.7 eV on average, and was usually too wide."}, "notes": ["The least direct gap is taken within one spin.", "Coordinates of k are in the reciprocal axes of the conventional cell.", "The remaining notes are on the crystal's structure and ground state.", "r²SCAN+U can choose the wrong magnetic order, or give one to a crystal that really has none.", "With a U, an order of the d orbitals can distort a crystal far more than it really does."], "caution": "The crystal's structure or ground state is in some doubt; see the notes after the results.", "values": {"band_gap_eV": 2.48, "gap_type": "indirect", "valence_top_at": "zone-boundary point k = (0, 0, 1)", "conduction_bottom_at": "zone-boundary point k = (0, 1, 0)", "least_direct_gap_eV": 2.65, "least_direct_gap_at": "zone-boundary point k = (0, 1, 0)", "sizes_of_the_largest_moments_within_atomic_spheres_μB": {"Cr": 1.67, "O": 0.18}}, "structure": {"cell": {"a": 9.098, "b": 9.202, "c": 9.126}, "sites": [["Cs", "8b", 0.25, 0.25, 0], ["Rb", "4a", 0, 0, 0.249], ["Cr", "4a", 0, 0, 0.7613], ["O", "4a", 0, 0, 0.9454], ["F", "4a", 0, 0, 0.5422], ["F", "8c", 0, 0.2086, 0.7496], ["F", "8d", 0.2062, 0, 0.739]], "relaxed_in": "r²SCAN+U (U = 1 eV on Cr)", "starting_structure": "a calculated one from the Alexandria database"}, "ground_state": {"method": "r²SCAN+U", "program": "dft", "energy_above_hull_meV_per_atom": 73, "band_gap_eV": 0.74, "magnetic_order": "ferromagnetic", "kind_of_order_is_decided_in_this_method": false}, "notes_on_the_results": {"notes": ["Both edges belong to the majority spin.", "The remaining notes are on the crystal's structure and ground state.", "The crystal's structure is within 0.1 Å of space group I4mm.", "The crystal's relaxation began in space group I4mm with 10 atoms in the primitive cell, and didn't keep that symmetry.", "The magnetic order is undecided, since the lowest states are too close to rank with confidence.", "The gap depends on the order: in r²SCAN+U and on the same k-points, another state, with opposed spins and no net moment, has a gap that is 0.05 eV wider."]}, "run_times": {"this_property": ["HSE06 single point (10 atoms, 4×4×4 k-mesh, spin-polarised): 20 s on 16 vCPUs (AMD EPYC)."]}}